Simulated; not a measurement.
{"formula": "FeSi", "space_group": "P2_13", "property": "dilute substitutional solute", "of": {"solute": "Sb"}, "method": {"name": "r²SCAN supercell, relaxed in a fixed cell and corrected for its strain", "program": "dft", "known_error": "In pure non-magnetic metals, plain r²SCAN missed 22 measured heats of solution by 0.13 eV on average and up to 0.5, 32 changes of volume by 0.6 Å³ and up to 3.8, with transition metals' the worst, and 18 bindings with a vacancy by 0.07 eV and up to 0.2, and all three heats at saturation were 0.3 to 0.7 eV too high; no compound was checked; no magnet was checked in this functional."}, "notes": ["One atom of Sb took the place of one of Si or Fe in an antiferromagnetic supercell of 80 atoms that repeats every 9.8 Å, and the atoms were relaxed in the fixed cell. Each of four unlike sites was calculated.", "The remaining notes are on the crystal's structure and ground state.", "r²SCAN can give a metal moments that are too large, or that the real one lacks, and can choose the wrong order."], "caution": "The crystal's structure or ground state is in some doubt; see the notes after the results.", "values": {"replaces": "Si", "heat_of_solution_from_its_element_eV": 2.22, "chemical_potential_of_the_replaced_atom_for_that_heat_from_its_element_eV": -0.4, "heat_of_solution_at_saturation_eV": 2.22, "change_of_volume_Å3_per_solute_atom": 10.1}, "structure": {"cell": {"a": 4.445}, "sites": [["Fe", "4a", 0.1109, 0.1109, 0.1109], ["Si", "4a", 0.4052, 0.4052, 0.4052]], "relaxed_in": "r²SCAN", "starting_structure": "a calculated one from the Materials Project"}, "ground_state": {"method": "r²SCAN", "program": "dft", "energy_above_hull_meV_per_atom": 0, "magnetic_order": "antiferromagnetic", "kind_of_order_is_decided_in_this_method": false}, "notes_on_the_results": {"notes": ["Its heat of solution on Si is 2.22 eV, counted from rhombohedral Sb (space group R-3m). That is for the growth of the host that favours the solute most, with a chemical potential, counted from the element at 0 K, of −0.40 eV for Si, in equilibrium with solid Fe₃Si from our own calculations. The heat would be 2.27 eV on Si, 4.07 eV on Fe and 4.19 eV on Fe, in the growth that favours each. So those differences needn't be site preferences. The Sb prefers the site of Si to that of Fe by 1.95 eV where the host is grown poorest in Si, and the site of Si to that of Fe by 1.75 eV where it is poorest in Fe. None of the compounds of Sb that were calculated would form first in that growth, so the heat at saturation is the same. The higher the heat at saturation, the less dissolves.", "With the Sb on Si, relaxing moves the nearest atoms: 7 Fe by 0.09 Å outwards on average; 2 Si by 0.10 Å outwards. The Sb stays on the site, and as nearest neighbours has 7 Fe at 2.40 to 2.54 Å and 6 Si at 2.77 to 2.88 Å. By the cell's stress and the host's bulk modulus, each atom of Sb would swell the crystal by 10.1 Å³, or 92% of a mean atom's volume. For the fixed cell's strain, 0.05 eV has been taken off its energy there. For a large misfit, larger cells changed the heats by up to 0.2 eV in our three tests, and may change them by more. The Sb itself has next to no moment. The cell has a net moment of 0.16 μB.", "On Si the Sb would change the volume by +10.2 Å³, and has 7 Fe at 2.39 to 2.56 Å and 5 Si at 2.78 to 2.83 Å. On Fe it would change the volume by +10.4 Å³, and has 6 Fe at 2.57 to 2.85 Å and 7 Si at 2.58 to 2.69 Å. On Fe it would change the volume by +9.8 Å³, and has 6 Fe at 2.55 to 2.83 Å and 7 Si at 2.58 to 2.68 Å.", "No site between the atoms was calculated. Each cell was relaxed again after the Sb had been pushed 0.3 Å off its place, so that no symmetry could hold it. That gained no more than 0.02 eV. A lower form may still have been missed. Zero-point motion and the entropy of vibrations are left out.", "The remaining notes are on the crystal's structure and ground state.", "The magnetic order is undecided, since the lowest states are too close to rank with confidence.", "In its magnetic order, a distortion strains the crystal by up to 1.5% and shifts atoms by up to 0.05 Å, which is averaged out in the structure that is given."]}, "run_times": {"this_property": ["Choice of a supercell: 2 s on 16 vCPUs (Intel Xeon).", "r²SCAN single point (16 atoms, 900 k-points, spin-polarised): 93 s on 16 vCPUs (AMD EPYC).", "r²SCAN single point, 6 runs (spin-polarised): from 78 s (16 atoms, 900 k-points) to 17 min (80 atoms, 180 k-points) on 16 vCPUs (AMD EPYC), summing to 67 min.", "r²SCAN relaxation in a fixed cell, 12 runs (80 atoms, 3×3×3 k-mesh, spin-polarised): from 4.1 min (5 steps) to 8.4 min (9 steps) on 16 vCPUs (AMD EPYC), summing to 71 min.", "Together these used 37 vCPU-hours.", "Its runs, timed or not, include those on the perfect crystal, but not any shared ones behind its elements' energies and its competing phases."]}}